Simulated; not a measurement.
{"formula": "La2AcGaN4", "space_group": "Cmcm", "property": "effective masses", "method": {"name": "r²SCAN without spin–orbit coupling or phonons, as the bare bands' conductivity masses, averaged over each edge's carriers at 300 K", "program": "The DFT code and BoltzTraP2 26.3.1"}, "notes": ["A carrier's mass is the harmonic mean over directions.", "The distance to the next band is the least at one k-point, among the states within 0.1 eV of the edge.", "Spin–orbit coupling on its heavy atoms can change the masses markedly.", "Coordinates of k are in the reciprocal axes of the conventional cell."], "caution": "Some of these results are doubtful; see the notes after them.", "values": {"electron_mass_mₑ": 0.43, "electron_masses_by_direction_mₑ": {"along a": 0.27, "along b": 0.53, "along c": 0.75}, "electron_density_of_states_mass_mₑ": 0.46, "effective_density_of_conduction_states_at_300_K_per_cm3": 8e+18, "conduction_bottom_at": "zone-boundary point k = (0, 1, 0)", "distance_to_the_next_conduction_band_eV": 0.45, "hole_mass_mₑ": 2.6, "hole_masses_by_direction_mₑ": {"along a": 1.1, "along b": 6.5, "along c": 11}, "hole_density_of_states_mass_mₑ": 6.2, "effective_density_of_valence_states_at_300_K_per_cm3": 3.9e+20, "valence_top_at": "zone-boundary point k = (0.5, 0.5, 0)", "distance_to_the_next_valence_band_eV": 0.0}, "structure": {"cell": {"a": 3.635, "b": 12.2, "c": 12.452}, "sites": [["La", "8f", 0, 0.369, 0.0455], ["Ga", "4c", 0, 0.8278, 0.25], ["Ac", "4c", 0, 0.1014, 0.25], ["N", "4a", 0, 0, 0], ["N", "4c", 0, 0.4269, 0.25], ["N", "8f", 0, 0.2702, 0.629]], "relaxed_in": "r²SCAN", "starting_structure": "a calculated one from the Alexandria database"}, "ground_state": {"method": "r²SCAN", "program": "dft", "energy_above_hull_meV_per_atom": 58, "magnetic_order": "none"}, "notes_on_the_results": {"notes": ["The gap of these bands, 0.66 eV, is well under HSE06's with spin–orbit coupling, 1.13, so a light band's mass is probably too light.", "The remaining notes are on the crystal's structure and ground state.", "At its size, the gap in r²SCAN is typically 20 to 40% too narrow, by our tests, and can be under half the real one."], "on_the_method": {"known_error": "These bands' gap is far from HSE06's, which our tests don't cover, and a light band's mass can then be off by a factor of two or more."}}, "run_times": {"this_property": ["r²SCAN single point with band energies, 6 runs (16 atoms, 80 k-points): from 16 s (bands at 50 k-points) to 75 s (bands at 320 k-points) on 16 vCPUs (Intel Xeon), summing to 3.6 min.", "r²SCAN single point with band energies (16 atoms, 80 k-points, bands at 1 k-point): 21 s on 4 vCPUs (Intel Xeon).", "BoltzTraP2, band interpolation and Boltzmann transport (16 atoms, 6 bands, 513 irreducible k-points): 17 s on 4 vCPUs (AMD EPYC).", "Together these used 60 vCPU-minutes."]}}